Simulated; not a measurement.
{"formula": "Y2Pt4Ga3Ge", "space_group": "P-4m2", "property": "electric field gradients and quadrupole couplings", "method": {"name": "r²SCAN", "program": "dft", "known_error": "These runs use's own PAW data, which differ from the ground state's."}, "notes": ["The gradients are for atoms at rest. Vzz is the tensor's principal value of largest size. A coupling is the size of eQVzz/h, for the isotope's tabulated quadrupole moment Q (Stone, IAEA, INDC(NDS)-0833, 2021). A site's number counts its element's sites in the structure's order.", "Spin–orbit coupling is left out, which can move the gradients at and beside Pt. In our tests it moved some heavy elements' by next to nothing, and Bi's in Bi₂Se₃ by over half."], "caution": "Some of these results are doubtful; see the notes after them.", "values": {"sites": {"Y": {"Vzz_1e21_V_per_m2": 4.83, "asymmetry": 0.27}, "Pt1": {"Vzz_1e21_V_per_m2": 2.23, "asymmetry": 0.0, "Vzz_axis": "along c"}, "Pt2": {"Vzz_1e21_V_per_m2": 2.36, "asymmetry": 0.0, "Vzz_axis": "along c"}, "Pt3": {"Vzz_1e21_V_per_m2": 5.74, "asymmetry": 0.5, "Vzz_axis": "at right angles to c"}, "Ga1": {"Vzz_1e21_V_per_m2": -5.21, "asymmetry": 0.0, "isotope": "69Ga", "quadrupole_coupling_size_MHz": 21.5, "highest_NQR_line_MHz": 10.8}, "Ga2": {"Vzz_1e21_V_per_m2": -5.05, "asymmetry": 0.1, "isotope": "69Ga", "quadrupole_coupling_size_MHz": 20.9, "highest_NQR_line_MHz": 10.5}, "Ge": {"Vzz_1e21_V_per_m2": -3.06, "asymmetry": 0.0, "isotope": "73Ge", "quadrupole_coupling_size_MHz": 14.5, "highest_NQR_line_MHz": 2.42}}}, "structure": {"cell": {"a": 4.142, "c": 10.634}, "sites": [["Y", "2g", 0, 0.5, 0.2554], ["Pt", "1a", 0, 0, 0], ["Pt", "1b", 0.5, 0.5, 0], ["Pt", "2g", 0, 0.5, 0.6355], ["Ga", "1c", 0.5, 0.5, 0.5], ["Ga", "2g", 0, 0.5, 0.8647], ["Ge", "1d", 0, 0, 0.5]], "relaxed_in": "r²SCAN", "starting_structure": "a calculated one from the Alexandria database"}, "ground_state": {"method": "r²SCAN", "program": "dft", "energy_above_hull_meV_per_atom": 18, "magnetic_order": "none"}, "notes_on_the_results": {"notes": ["At Pt1, a coarser mesh of k-points changes the gradient by 8%.", "By Löwdin's projections in the DFT code, Pt1's d orbitals hold 8.98 electrons, and dxy + dx²−y² − (dxz + dyz)/2 − dz² is −0.07, with z along the axis of Vzz; Pt2's d orbitals hold 8.97 electrons, and dxy + dx²−y² − (dxz + dyz)/2 − dz² is −0.07, with z along the axis of Vzz; Pt3's d orbitals hold 8.99 electrons, and dxy + dx²−y² − (dxz + dyz)/2 − dz² is 0.00, with z along the axis of Vzz. These counts move charge from anions to cations, so they compare only between sites with like neighbours, and to about 0.03 electron. A positive imbalance makes Vzz more positive, but uneven p orbitals, which aren't counted, often outweigh it.", "The gradient at Pt1, Pt2 and Pt3 is what is left of large parts that cancel.", "At Y, Ga1, Ga2 and Ge, a coarser mesh of k-points may change the gradient by up to a quarter, or by 0.04 × 10²¹ V/m² where it is small.", "We haven't compared a gradient at Pt1, Pt2 and Pt3 with measurement, so the known error doesn't cover it."]}, "run_times": {"this_property": ["r²SCAN single point with electric field gradients (10 atoms, 2,250 k-points): 92 s on 4 vCPUs (Intel Xeon).", "r²SCAN single point with electric field gradients on a coarser k-mesh as a check (10 atoms, 968 k-points): 1.8 min on 4 vCPUs (Intel Xeon).", "r²SCAN single point (10 atoms, 486 k-points): 38 s on 4 vCPUs (AMD EPYC).", "Together these used 16 vCPU-minutes."]}}